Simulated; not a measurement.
{"formula": "BiSb3Te6", "space_group": "R-3m", "property": "point defect", "of": {"defect": "F on Te's site", "site": ["Te", "18h", 0.1621, 0.8379, 0.1192]}, "method": {"name": "HSE06 supercell at one k-point, with the atoms held where r²SCAN+rVV10 left them after a search in PBEsol, and corrected for its size", "program": "VASP 6.6.1, with our DFT code for the band gap and the permittivities, and pydefect 0.10.1 for the correction", "known_error": "Twenty donors' levels were 0.13 eV from measured ones on average, but the eight deeper than 0.1 eV were 0.3 off and the worst 1.2."}, "notes": ["Only the nearest neighbours are listed, so longer bonds may be left out.", "The remaining notes are on the crystal's structure and ground state.", "The ground state's band edges weren't searched for again with spin–orbit coupling, so its gap with that may be too wide. The ground state's two gaps alone don't show whether spin–orbit coupling has inverted the bands.", "Without spin–orbit coupling, the gap in r²SCAN+rVV10 of a compound of Pb, Bi or Po can be far wider than the real one, as it is in PbTe and Bi₂Te₃.", "With spin–orbit coupling a gap in r²SCAN+rVV10 is usually too narrow, unless the bands are inverted, so it needn't be nearer the real one than the gap without."], "caution": "Some of these results are doubtful; see the notes after them.", "structure": {"cell": {"a": 8.628, "c": 31.106}, "sites": [["Bi", "6c", 0, 0, 0.3984], ["Sb", "18h", 0.1659, 0.8341, 0.9363], ["Te", "3a", 0, 0, 0], ["Te", "6c", 0, 0, 0.2162], ["Te", "9e", 0.5, 0, 0], ["Te", "18h", 0.1621, 0.8379, 0.1192]], "relaxed_in": "r²SCAN+rVV10", "starting_structure": "an ordered model of a disordered alloy, made by putting other elements into a structure from the Materials Project or the Crystallography Open Database and relaxing it with the learned potential PET-OMat"}, "values": {"host_band_gap_eV": 0.52, "stable_charges": [1, -1], "further_charges_may_be_stable": true, "transition_levels": [{"charges": "+1/-1", "above_valence_band_eV": 0.36, "below_conduction_band_eV": 0.16}]}, "ground_state": {"method": "r²SCAN+rVV10", "program": "our DFT code", "energy_above_hull_meV_per_atom": 0, "magnetic_order": "none"}, "notes_on_the_results": {"notes": ["Charges from +1 to −1 were calculated, in a supercell of 60 atoms whose images lie 11.5 Å apart. There, at one mean-value k-point, away from Γ, VASP relaxed twelve defect structures with PBEsol, and then, with r²SCAN+rVV10, the best at each charge that the defect held. A relaxation stops, often at its first step in the second functional, once it is predicted to gain under 4 meV more in the first or 8 meV in the second, and that gain is counted. One that runs out of steps may have up to 50 meV left. The size correction (after Kumagai and Oba) uses a static permittivity of 26 to 154 by axis, from our DFT code's perturbation theory with r²SCAN. That functional gives this crystal a direct gap of only 0.39 eV, so the permittivity is a rough one, from a coarse k-mesh that avoids the points of high symmetry. Of three sites it is on the one that is lowest at a charge of +1, by 0.05 and 0.61 eV in PBEsol. Its other charges were started only there, and on another site its levels may differ. Of the four sites that Te has, only three were calculated.", "VASP then ran HSE06 on three of the defect's structures and on the perfect cell, with the atoms held. Those are the states that were stable in r²SCAN or might become so, and the hybrid hasn't tested any other charge. The valence-band top is the perfect cell's highest level, moved by r²SCAN's step from its k-point to the true top, and the gap of 0.5 eV is HSE06's by our DFT code. These values leave out spin–orbit coupling, which narrows the ground state's gap by 0.20 eV.", "As the Fermi level rises through the gap, the defect's charge goes from +1 to −1. (+1/−1) lies 0.36 eV above the valence-band top and 0.16 eV below the conduction-band bottom. It takes more than one electron at once, but there the charge 0 lies 0.07 eV higher, so near that a negative U isn't shown.", "Counting from the valence-band top, the study from r²SCAN+rVV10's energies, in the same gap, has (+1/−1) at 0.29 eV.", "At a charge of +1, it has 1 Bi at 2.33 Å and 2 Sb at 2.72 Å, where Te had 2 Sb at 3.00 Å and 1 Bi at 3.06 Å, and lies 1.2 Å off the site. At a charge of −1, it has 1 Sb at 2.06 Å and 1 Bi at 2.70 Å, where Te had 2 Sb at 3.00 Å and 1 Bi at 3.06 Å, and lies 1.2 Å off the site."]}, "run_times": {"this_property": ["Our DFT code, r²SCAN single point (20 atoms, 16 k-points): 11 s on 4 vCPUs (AMD EPYC).", "Our DFT code, r²SCAN single point (20 atoms, 108 k-points): 8 s on 16 vCPUs (AMD EPYC).", "Our DFT code, r²SCAN single point with band energies, 3 runs (20 atoms, 49 k-points): from 10 s (bands at 14 k-points) to 16 s (bands at 39 k-points) on 16 vCPUs (AMD EPYC), summing to 37 s.", "Our DFT code, r²SCAN single point with band energies (20 atoms, 36 k-points, bands at 4 k-points): 14 s on 4 vCPUs (AMD EPYC).", "Our DFT code, HSE06 single point with band energies (20 atoms, 25 k-points, bands at 5 k-points): 3.6 min on 32 vCPUs (AMD EPYC).", "Our DFT code, r²SCAN DFPT permittivity and Born charges with their ground state (20 atoms, 16 k-points): 5.5 min on 16 vCPUs (AMD EPYC).", "Our DFT code, r²SCAN DFPT Γ-point phonons with their ground state (20 atoms, 16 k-points): 32 min on 16 vCPUs (AMD EPYC).", "pydefect, finite-size charge corrections, 13 runs: 2 to 3 s each on 4 vCPUs, summing to 28 s.", "Its runs, timed or not, include those on the perfect crystal, and the semilocal search for the defect's structures."]}}